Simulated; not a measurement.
{"material": "amorphous Si₈₆Al₈Ti₆ oxynitride with 29% N", "family": "silicate, aluminate and oxynitride glasses", "design": {"Al": 8, "Mg": 0, "Sr": 0, "La": 0, "Y": 0, "Sc": 0, "Ta": 0, "Ti": 6, "nitrogen": 29}, "nominal_atomic_percent": {"Si": 31.71, "Al": 2.95, "Ti": 2.21, "O": 44.82, "N": 18.31}, "method": "A learned potential (a NEP fitted to r²SCAN) cooled 16 melts of about 402 atoms from 4123 K at 7 K/ps in LAMMPS. Anions were kept from pairing in the melts, and any percentage of N in the name is of the anions. The densities and neighbours are the potential's, at 300 K, over the 16 that stayed amorphous. The mean coordination counts the anions around a cation, which lie within 2.4 Å of Al, 2.1 Å of Si and 2.55 Å of Ti, or 0.1 Å more for nitrogen. The neighbours are counted in the same way. The rest are means over small cells, which the potential quenched faster. r²SCAN in the DFT code relaxed the atoms without spin, in a cell whose volume the potential had set, and HSE06 was run on the result. A gap lies between a cell's highest filled and lowest empty levels at Γ, so tail and defect states count. The formation energy is from the elements' crystals and O₂ and N₂ molecules, with no correction. The quench is many orders of magnitude faster than any real melt's, and the glass has no hydrogen or pores, so a deposited film may be denser or lighter. This composition may crystallise, unmix or lose nitrogen when it is really melted.", "check_against_measurements": {"summary": "This method's density was compared with 56 measurements on bulk silicate, aluminate and oxynitride glasses, of which 23 were new after the potential's last refit. It was 4% low on average and 11% low at worst, in the only glass with Ta, and a change between two glasses was off by 3.7% (root mean square). Only one glass had Ti, and every one with nitrogen also had Mg, Sr, Sc, Y or La. The number density is the same quantity over the known mean mass, so it has the same errors. No deposited film was compared, and nor was any gap, formation energy or coordination number.", "properties": {"density": {"bar": "met", "least_change_taken_as_resolved": "8%"}, "number density": {"bar": "met", "least_change_taken_as_resolved": "8%"}}}, "density_g_per_cm3": {"mean": 2.592, "standard_error": 0.007}, "atoms_per_nm3": {"mean": 76.156, "standard_error": 0.219}, "mean_coordination": {"mean": 4.043, "standard_error": 0.004}, "formation_energy_ev_per_atom": {"mean": -2.316, "standard_error": 0.006}, "r2scan_gap_ev": {"mean": 2.204, "standard_error": 0.282}, "hse06_gap_ev": {"mean": 3.375, "standard_error": 0.307}, "each_glass_density_g_per_cm3": [2.586, 2.622, 2.585, 2.587, 2.602, 2.542, 2.649, 2.586, 2.585, 2.557, 2.605, 2.62, 2.572, 2.621, 2.613, 2.544], "neighbours": {"Al": {"O": {"number": 2.899, "distance_angstrom": 1.805}, "N": {"number": 1.201, "distance_angstrom": 1.887}}, "Si": {"O": {"number": 2.495, "distance_angstrom": 1.637}, "N": {"number": 1.506, "distance_angstrom": 1.735}}, "Ti": {"O": {"number": 2.839, "distance_angstrom": 1.927}, "N": {"number": 1.713, "distance_angstrom": 2.008}}}, "small_cells": {"asked": 6, "relaxed": 6, "with_hse06": 6, "whose_relaxation_ended_early": 0, "with_crystalline_order": 0}, "run_times": ["a learned potential's quench at 7 K/ps in LAMMPS, 4 melts to a run, 4 runs (399 to 404 atoms): 4,977 to 5,112 s each on 4 vCPUs (AMD EPYC).", "a learned potential's quench of 6 small cells in LAMMPS (79 atoms): 254 s on 4 vCPUs (AMD EPYC).", "r²SCAN relaxation, 6 runs (76 to 81 atoms): 14 to 73 s each on 16 vCPUs (AMD EPYC).", "r²SCAN single point, 6 runs (76 to 81 atoms): 8 to 11 s each on 16 vCPUs (AMD EPYC).", "HSE06 single point, 6 runs (76 to 81 atoms): 17 to 24 s each on 16 vCPUs (AMD EPYC)."]}